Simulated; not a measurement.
{"material": "amorphous Si₅₁Sr₃₀Zr₁₉ oxynitride with 19% N", "nominal_atomic_percent": {"N": 11.56, "O": 49.27, "Si": 19.98, "Sr": 11.75, "Zr": 7.44}, "how_its_cells_were_made": "The learned potential PET-MAD-S 1.6 cooled 6 melts of about 102 atoms (starting temperature 3800 to 4400 K) at 83 to 97 K/ps, with its pressure corrected to DFT's, to 45% of their starting temperature, and then to 300 K in a few ps. VASP, in r²SCAN+rVV10 without spin, then relaxed each glass's atoms and volume at 0 K. Springs kept the hot anions from pairing. So fast a quench leaves more disorder than a real glass has, and the composition may really crystallise or unmix.", "cells": 6, "density": {"method": "The volume that VASP's r²SCAN+rVV10 gave after the learned potential's quench.", "known_error": "It was 4% from the measured density (root mean square) in 45 oxide glasses and dense films.", "g_per_cm3": 3.76}, "thermal_conductivity": {"method": "Calculated by the harmonic theory of Allen and Feldman, in r²SCAN+rVV10 without spin, by our plane-wave PAW DFT code. That relaxed each cell's atoms again at its volume, to 0.003 eV/Å, and found its force constants by perturbation theory, at 500 eV and Γ. They were interpolated to 4×4×4 wavevectors, with the long-ranged forces of the Born charges. A mode's diffusivity sums its couplings to the others by the heat flux, and we gave that sum's delta function a Gaussian's standard deviation of 1.2 meV, which is four spacings of the lower half of the modes. The modes have Bose–Einstein statistics, and the structure is frozen at every temperature. Anharmonicity, the long free paths of sound waves, any electrons' heat and a film's interfaces are left out.", "known_error": "It usually reads low, and it failed its check on films. For about 55 bulk oxide glasses at room temperature, it gave a median 0.8 of the measured value, and 0.65 to 1.1 for eight in ten. About a quarter of those were measured as diffusivities, which we multiplied by our own heat capacities. For 19 oxide and nitride films the median was 0.8 too, but that range was 0.5 to 1.6, and it predicted the changes between one laboratory's films no better than assuming none. In–Zn and In–Ga–Zn oxides read 0.45 to 0.75, and no oxide of Hf or Zr could be checked. Other temperatures are nearly unchecked, and the cold values can be much lower still, as Si₃N₄'s was at 100 K.", "numerical_tests": "In tests on three to fourteen oxide cells each, other k-points, a higher cutoff or HSE06 moved the value at 300 K by under 2%. Twice the atoms moved Al₂O₃'s by 2%, and SiO₂'s by −1 ± 8%. VASP's force constants, with our own sum, agreed within 3% in two cells.", "cautions": ["Some of these results are doubtful; see the notes after them."], "at_300_k_w_per_m_k": 0.653, "its_standard_error_over_the_cells": 0.01, "by_cell_at_300_k_w_per_m_k": {"1": 0.669, "2": 0.666, "3": 0.603, "4": 0.699, "5": 0.643, "6": 0.64}, "thermal_diffusivity_at_300_k_mm2_per_s": 0.33, "by_temperature_w_per_m_k": {"100 K": 0.37, "150 K": 0.483, "200 K": 0.559, "250 K": 0.613, "300 K": 0.653, "400 K": 0.707, "500 K": 0.741, "600 K": 0.762}, "notes_on_the_results": {"cautions": ["In cell 4, some interpolated modes away from Γ are imaginary, and are left out."]}}, "minimum_thermal_conductivity": {"method": "Cahill and Pohl's formula, for comparison, with the speeds of sound from Voigt's averages of VASP's r²SCAN+rVV10 elastic constants. For those a learned potential proposed how the ions follow a strain.", "known_error": "For about 75 oxides and nitrides, the value at 300 K was a median 1.0 times the measured one, and 0.7 to 1.6 for eight in ten. Such cells' Young's moduli average about a fifth under the measured ones, so the speeds are probably a tenth low.", "longitudinal_and_transverse_speeds_km_per_s": [5.44, 3.03], "at_300_k_w_per_m_k": 0.96, "at_high_temperature_w_per_m_k": 1.1}, "thermodynamics": {"method": "Our harmonic sums over the same r²SCAN+rVV10 modes of our DFT code, at constant volume.", "known_error": "They weren't checked against measurements. They leave out anharmonicity, expansion, the glass transition and the configurational entropy.", "heat_capacity_j_per_g_k": {"100 K": 0.22, "150 K": 0.325, "200 K": 0.408, "250 K": 0.474, "300 K": 0.527, "400 K": 0.602, "500 K": 0.65, "600 K": 0.682}, "vibrational_entropy_at_300_k_j_per_k_and_mole_of_atoms": 17.9, "zero_point_energy_mev_per_atom": 84.3}, "vibrations": {"method": "Our sums over the same harmonic r²SCAN+rVV10 modes and Allen–Feldman diffusivities of our DFT code, with the cells pooled. A participation ratio is 1 where all atoms share a mode's energy equally.", "known_error": "They weren't checked against measurements. In four cells of various glasses, VASP's wavenumbers agreed within about 5 cm⁻¹ (root mean square). So small a cell describes the lowest band poorly, and overstates a localised mode's participation ratio.", "columns": ["per cent of the modes", "their mean diffusivity in mm²/s", "per cent of the conductivity at 300 K", "their mean participation ratio at Γ", "per cent of the infrared intensity at Γ, by the Born charges of every cell"], "by_wavenumber_per_cm": {"0 to 100": [8.9, 0.61, 23.9, 0.2, 1.1], "100 to 200": [16.8, 0.455, 32.7, 0.32, 3.9], "200 to 300": [14.4, 0.299, 17.1, 0.4, 6.7], "300 to 400": [12.3, 0.224, 9.7, 0.35, 6.7], "400 to 500": [11.3, 0.218, 7.6, 0.35, 11.2], "500 to 600": [7.8, 0.202, 4.1, 0.28, 8.5], "600 to 700": [5.0, 0.119, 1.3, 0.17, 5.4], "700 to 800": [4.2, 0.084, 0.6, 0.14, 6.3], "800 to 900": [5.6, 0.132, 0.9, 0.12, 17.1], "900 to 1000": [7.3, 0.172, 1.2, 0.16, 18.0], "1000 to 1100": [4.7, 0.216, 0.8, 0.13, 10.5], "1100 to 1200": [1.4, 0.106, 0.1, 0.04, 3.7], "1200 to 1300": [0.2, 0.032, 0.0, 0.02, 0.6], "1400 to 1500": [0.1, 0.016, 0.0, 0.02, 0.3]}}, "dielectric_response": {"method": "Perturbation theory in r²SCAN+rVV10 by our DFT code, on a shifted 2×2×2 mesh, with the ions' part from the harmonic modes at Γ. One soft mode can dominate that part in a cell, so these are medians over every cell.", "known_error": "These weren't themselves checked against measurements. In 356 oxide cells both constants were a median 2% above those of a method in VASP, whose static constant erred by about 25% against measured oxides. That one was 1.6 to 1.8 times too high for five of nine films with much La or Zr, and only 0.4 to 0.6 of the four highest measured constants, those of Nb₂O₅, SrTa₂O₆, LaLuO₃ and a bismuth borate.", "electronic_dielectric_constant": 3.21, "static_dielectric_constant": 10.8, "mean_born_charges_e": {"N": -2.36, "O": -1.99, "Si": 3.16, "Sr": 2.51, "Zr": 4.41}}, "run_times": ["r²SCAN+rVV10 relaxation, perturbation theory with a field and Allen–Feldman sums in our DFT code, 6 runs (102 to 105 atoms): 482 to 605 s each on 16 vCPUs (AMD EPYC)."]}